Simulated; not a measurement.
{"material": "amorphous In₈₉Si₁₁ oxide", "family": "amorphous oxide semiconductors", "design": {"base": "In", "second": "Si", "second_percent": 11, "third": null, "third_percent": 0, "fourth": null, "fourth_percent": 0}, "nominal_atomic_percent": {"In": 34.83, "O": 60.86, "Si": 4.31}, "method": "One cell of this glass, which learned potentials quenched from the melt and DFT then relaxed. One cell's values scatter about the glass's. Springs kept the hot anions from pairing. So fast a quench leaves more disorder than a real glass has, and the composition may really crystallise or unmix. VASP then calculated the cells in r²SCAN+rVV10 at one k-point, without spin. A cell counts as relaxed if no force is over 0.15 eV/Å. A learned potential proposes how the ions follow a strain or a field, and directions in which it slides are pinned. That can leave one cell's modulus a fifth too high. The moduli are Voigt's averages, an upper bound. Neighbours are counted within 1.32 times the cation's usual distance to its three nearest anions, and their means are over the cations. The mean bond length averages each kind of bond's median. The formation energy is from the elements' crystals and molecules, whose runs had their own cutoff and k-meshes, with no correction. The electrons' responses are plain r²SCAN's. ε∞ is from our DFT code, by perturbation theory on a 3×3×3 mesh, with the cells as VASP had relaxed them. The ions' part of κ is VASP's, with Born charges from a finite field at one k-point. The spectrum is VASP's, of independent electrons on a 3×3×3 mesh, with the empty bands raised by HSE06's shift. Tauc's line is fitted where α is 30,000 to 200,000 per cm, and no gap is given where it ends well below the cells' lowest transitions. The index is at 633 nm, from our DFT code's ε∞, with that spectrum's dispersion.", "check_against_measurements": {"summary": "Against measurements on dense films and bulk glasses of oxides and oxynitrides, this method's mean error, and its root-mean-square error in a change, were: density 1% low and 5% (45 cases); Young's modulus 18% low and 21% (29 cases); index 1% high and 3% (34 cases); dielectric constant κ 3% low and 37% (76 cases); Tauc gap 13% low and 23% (31 cases, and 1 with no value). Over amorphous materials of all sorts, they were 1% high and 2% for 50 bond lengths, and 1% high and 13% for 53 coordination numbers. No formation energy or thermal conductivity was compared. Those cases had ε∞ from VASP's finite field at one k-point, so the index and κ with our DFT code's ε∞ haven't been compared with measurements.", "properties": {"density": {"bar": "met", "least_change_taken_as_resolved": "12%"}, "Young's modulus": {"bar": "missed, with an error in a change of 21% (23% among films), against a bar of 11% and 64% for predicting no change", "least_change_taken_as_resolved": "26%"}, "refractive index": {"bar": "missed, with an error in a change of 4.1% among films, against a bar of 3.5% and 19% for predicting no change", "least_change_taken_as_resolved": "7%"}, "dielectric constant κ": {"bar": "missed, with an error in a change of 37% (45% among films), against a bar of 15% and 90% for predicting no change", "least_change_taken_as_resolved": "57%"}, "mean bond length": {"bar": "missed, with an error in a change of 2.7% among films, against a bar of 2% and 22% for predicting no change", "least_change_taken_as_resolved": "4%"}, "mean coordination number": {"bar": "missed, with an error in a change of 13% (15% among films), against a bar of 10% and 69% for predicting no change", "least_change_taken_as_resolved": "17%"}}}, "atoms_in_the_cell": {"In": 34, "O": 59, "Si": 4}, "density_g_per_cm3": 6.518, "youngs_modulus_gpa": 100.135, "mean_coordination": 5.5, "mean_bond_length_angstrom": 2.116, "formation_energy_ev_per_atom": -1.937, "static_dielectric_constant": 15.774, "refractive_index": 2.122, "bulk_modulus_gpa": 89.603, "shear_modulus_gpa": 38.111, "electronic_dielectric_constant": 4.252, "hse06_gap_between_levels_at_gamma_ev": 2.221, "failures": [], "structure_from_the_learned_potential": {"cubic_cell_side_angstrom": 10.858, "positions_angstrom": {"In": [[1.258, 2.504, 10.668], [4.632, 0.696, 6.347], [9.403, 2.903, 8.847], [10.076, 0.331, 1.399], [3.413, 7.22, 10.052], [6.928, 3.005, 6.636], [1.015, 4.936, 8.488], [8.405, 6.294, 6.889], [0.941, 8.112, 1.114], [6.123, 8.035, 8.492], [3.413, 6.987, 3.086], [9.224, 6.321, 10.43], [1.48, 0.909, 7.549], [7.111, 0.812, 9.287], [8.453, 3.328, 1.021], [3.506, 8.547, 6.406], [5.364, 3.836, 3.827], [8.91, 7.957, 3.486], [9.296, 10.54, 6.664], [3.566, 10.405, 9.922], [4.06, 2.813, 8.88], [0.573, 5.052, 2.308], [2.556, 2.527, 4.312], [7.441, 1.178, 3.896], [0.604, 6.638, 5.625], [5.801, 9.588, 1.222], [6.5, 4.696, 9.461], [8.385, 4.672, 3.954], [3.943, 5.455, 6.476], [5.298, 1.713, 1.371], [0.673, 9.788, 4.331], [0.548, 8.424, 8.571], [6.276, 6.462, 1.455], [3.597, 4.583, 0.796]], "O": [[7.486, 10.619, 5.627], [3.677, 4.147, 4.936], [8.649, 10.701, 10.836], [1.615, 6.793, 9.181], [4.853, 8.754, 10.027], [10.43, 6.596, 1.267], [4.932, 7.958, 1.988], [2.124, 9.096, 2.611], [2.89, 1.817, 6.332], [5.037, 5.924, 10.513], [10.083, 2.131, 0.2], [1.297, 0.519, 1.238], [10.311, 9.261, 2.384], [8.436, 1.363, 7.725], [10.238, 4.661, 9.762], [9.793, 9.016, 5.153], [9.679, 4.007, 2.507], [2.568, 4.085, 9.702], [1.827, 3.65, 1.482], [8.825, 2.677, 5.073], [0.03, 10.322, 8.006], [7.024, 8.051, 6.472], [8.14, 4.276, 7.725], [2.53, 6.557, 1.113], [6.625, 0.33, 2.228], [4.0, 7.043, 5.064], [5.607, 1.606, 7.951], [1.339, 6.434, 3.653], [1.837, 5.305, 6.661], [10.802, 0.834, 5.574], [9.578, 1.103, 3.282], [7.034, 8.799, 3.827], [5.879, 1.955, 5.126], [5.567, 0.347, 10.552], [1.503, 8.59, 5.908], [4.288, 7.181, 7.843], [7.554, 6.577, 8.849], [2.632, 1.334, 9.477], [7.64, 5.182, 0.339], [3.315, 10.262, 7.676], [7.02, 2.999, 2.592], [0.567, 3.045, 4.256], [2.189, 0.427, 3.746], [4.958, 3.189, 10.783], [7.618, 9.545, 8.86], [5.186, 4.259, 7.794], [7.581, 2.766, 10.022], [4.064, 2.484, 2.817], [9.436, 6.185, 5.016], [7.453, 8.35, 0.449], [5.115, 9.686, 5.557], [4.749, 5.303, 2.439], [0.547, 2.637, 8.401], [9.777, 8.357, 10.056], [1.928, 9.069, 10.321], [10.35, 6.858, 7.51], [3.81, 10.791, 1.412], [6.749, 4.668, 5.241], [7.84, 6.342, 2.794]], "Si": [[10.233, 2.009, 4.529], [6.682, 9.19, 5.322], [8.397, 9.204, 10.288], [2.42, 10.693, 2.223]]}}, "structure_relaxed_by_dft": {"cubic_cell_side_angstrom": 10.811, "positions_angstrom": {"In": [[1.263, 2.483, 10.654], [4.604, 0.704, 6.283], [9.368, 2.867, 8.836], [10.022, 0.337, 1.403], [3.389, 7.187, 10.009], [6.926, 2.97, 6.625], [0.981, 4.901, 8.456], [8.309, 6.203, 6.804], [0.91, 8.114, 1.077], [6.092, 8.005, 8.423], [3.383, 6.972, 3.065], [9.184, 6.304, 10.357], [1.449, 0.91, 7.501], [7.074, 0.802, 9.247], [8.45, 3.337, 1.015], [3.483, 8.519, 6.363], [5.368, 3.849, 3.826], [8.883, 7.899, 3.433], [9.215, 10.446, 6.676], [3.568, 10.356, 9.877], [3.993, 2.794, 8.775], [0.596, 5.085, 2.251], [2.553, 2.541, 4.29], [7.429, 1.178, 3.887], [0.586, 6.567, 5.608], [5.825, 9.553, 1.27], [6.454, 4.655, 9.433], [8.36, 4.628, 3.919], [3.944, 5.442, 6.449], [5.283, 1.717, 1.335], [0.658, 9.734, 4.345], [0.565, 8.363, 8.446], [6.238, 6.432, 1.431], [3.583, 4.543, 0.796]], "O": [[7.431, 10.573, 5.593], [3.665, 4.16, 4.898], [8.62, 10.663, 10.755], [1.566, 6.749, 9.185], [4.852, 8.707, 9.964], [10.32, 6.624, 1.299], [4.877, 7.927, 1.935], [2.111, 9.047, 2.634], [2.893, 1.878, 6.356], [4.994, 5.886, 10.469], [10.051, 2.102, 0.201], [1.307, 0.515, 1.272], [10.259, 9.244, 2.379], [8.394, 1.354, 7.686], [10.207, 4.608, 9.809], [9.72, 8.954, 5.139], [9.692, 3.992, 2.487], [2.54, 4.063, 9.672], [1.833, 3.604, 1.528], [8.786, 2.667, 5.088], [0.009, 10.28, 8.01], [6.945, 8.005, 6.377], [8.127, 4.238, 7.731], [2.461, 6.496, 1.115], [6.692, 0.391, 2.16], [3.993, 7.03, 5.031], [5.575, 1.579, 7.907], [1.334, 6.424, 3.655], [1.846, 5.277, 6.65], [10.758, 0.804, 5.595], [9.565, 1.098, 3.303], [7.008, 8.82, 3.718], [5.857, 1.972, 5.091], [5.544, 0.321, 10.51], [1.447, 8.538, 5.979], [4.247, 7.146, 7.804], [7.496, 6.538, 8.779], [2.597, 1.314, 9.445], [7.609, 5.169, 0.335], [3.304, 10.23, 7.618], [7.046, 3.047, 2.635], [0.569, 3.052, 4.319], [2.205, 0.42, 3.79], [4.931, 3.163, 10.685], [7.63, 9.495, 8.754], [5.173, 4.235, 7.75], [7.543, 2.736, 10.008], [4.077, 2.485, 2.798], [9.402, 6.146, 4.962], [7.445, 8.311, 0.415], [5.054, 9.664, 5.433], [4.724, 5.286, 2.432], [0.539, 2.644, 8.331], [9.775, 8.324, 9.982], [1.938, 9.036, 10.267], [10.269, 6.74, 7.493], [3.832, 10.741, 1.46], [6.758, 4.7, 5.29], [7.747, 6.306, 2.816]], "Si": [[10.202, 1.998, 4.562], [6.624, 9.156, 5.231], [8.39, 9.166, 10.202], [2.434, 10.643, 2.256]]}}, "run_times": ["r²SCAN response to a field in our DFT code, 4 runs (97 to 102 atoms): 26 to 33 s each on one H100."]}